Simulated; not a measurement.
{"formula": "HfPt", "space_group": "Pm-3m", "property": "optical response and colour of a metal", "method": {"name": "r²SCAN", "program": "dft", "known_error": "In our tests on 21 metals, its reflectance near 633 nm missed the measured one by 4 percentage points in the median, but by 19 to 28 in copper, TiN and AuAl₂, and in an earlier test by 38 in VN."}, "notes": ["The spectrum is that of independent particles, without local fields or spin–orbit coupling. The free electrons' damping isn't calculated, but taken as 0.1 eV. The transitions between bands are smeared by 0.1 eV, and their lifetimes, which would smooth peaks and dips, are left out.", "A reflectance is a flat surface's at normal incidence, and the colour is that of its mirror reflection in daylight. They and ε are means over polarisations. The film is free-standing and has that mean ε, and the sunlight is AM1.5G. The sphere is far smaller than the wavelength, and a value for a range is a mean over photon energy. The dip is the lowest clear local minimum from 390 to 750 nm, and its place is only rough.", "The lowest plasmon is taken as the first energy at which ε₁ rises through zero with an ε₂ under 2, or under 5 if that zero is sharp. The strongest peak of energy loss can lie far higher.", "The remaining notes are on the crystal's structure and ground state.", "A real form can lie above another if it is made at high pressure or temperature. DFT can also misrank two forms, as r²SCAN puts rutile above anatase, and hcp Co above bcc."], "structure": {"cell": {"a": 3.315}, "sites": [["Hf", "1a", 0, 0, 0], ["Pt", "1b", 0.5, 0.5, 0.5]], "relaxed_in": "r²SCAN", "starting_structure": "a calculated one from the Materials Project"}, "values": {"unscreened_plasma_energy_of_free_electrons_eV": 6.95, "lowest_plasmon_eV": 2.81, "interband_onset_eV": null, "width_of_clear_window_above_plasmon_eV": 0.0, "reflectance_percent": {"450 nm": 30, "550 nm": 64, "633 nm": 71, "650 nm": 72}, "permittivity_at_633_nm": {"ε1": -11, "ε2": 9.1}, "dip_in_reflectance": {"wavelength_nm": 420, "reflectance_percent": 12}, "interband_ε2": {"0.5 eV": 51, "0.75 eV": 39, "1 eV": 30, "1.25 eV": 14, "1.5 eV": 14, "2 eV": 8.1, "3 eV": 2.1, "5 eV": 19}, "plasmonic_quality_−ε1/ε2_at_633_nm": 1.2, "colour_CIELAB": {"L*": 84, "a*": -10, "b*": 32, "C*": 33}, "sunlight_absorbed_by_an_opaque_piece_percent": 31, "daylight_through_a_10_nm_film_percent": 46, "absorption_of_a_small_sphere_in_water_um2_per_um3": {"400 to 700 nm": 35, "700 to 1350 nm": 3.8}, "mean_interband_ε2_from_800_to_2500_nm": 28}, "ground_state": {"method": "r²SCAN", "program": "dft", "energy_above_hull_meV_per_atom": 212, "magnetic_order": "none"}, "notes_on_the_results": {"notes": ["With the transitions between bands, the lowest plasmon lies at 2.81 eV, where the mean ε₁ rises through zero and ε₂, with the free electrons' part, is 2.3. With such a loss a zero counts only if its width is under a fifth of its energy, and this one's width is 0.34 eV.", "Up to 8 eV, the mean ε₂ of the transitions between bands has a local peak of 20 at 4.9 eV. It is already over 1 at 0.3 eV, the lowest energy that is looked at, so no onset is given. It is over 1 at the plasmon, so no clear window, in which it would stay under 1, opens there.", "Between 0.5 and 5 eV, a small sphere of it in water absorbs with its most prominent peak at 2.61 eV, where its cross-section for each volume is 89 μm² per μm³ and ε is −2.9 + 3.0i. The sphere's plasmon needs ε₁ near −3.5 and a small ε₂.", "The remaining notes are on the crystal's structure and ground state.", "The crystal lies 212 meV per atom above another structure of this formula, one from the Materials Project in space group Cmcm."]}, "run_times": {"this_property": ["r²SCAN single point with independent-particle optics (2 atoms, 1,458 k-points, 22 empty bands): 53 s on 4 vCPUs (AMD EPYC)."]}}